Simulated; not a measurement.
{"material": "amorphous In₀.₈Mg₀.₂O₁.₄ on monolayer WSe₂", "family": "amorphous insulators on monolayer channels", "design": {"channel": "WSe2", "host": "In", "guest": "Mg", "share": 0.2, "nitrogen": 0}, "what": "one cell of amorphous In₀.₈Mg₀.₂O₁.₄", "formula": "In40Mg10O70", "method": "Quenched from the melt with the learned potential PET-MAD, which also gave the vibrations, and relaxed with its cell in r²SCAN (our DFT code). The gap with vibrations is from one snapshot, so its difference from the gap at rest is noisy. A gap is at Γ. It passes over one filled level for every 20 anions, and up to as many empty ones that are spread over fewer than ten atoms. The optical permittivity is from r²SCAN in VASP.", "check_against_measurements": {"summary": "This method failed its check, against 20 barriers for holes by photoemission on MoS₂ and WS₂ of one or more layers. A change of insulator was 1.31 eV off (root mean square), where 0.5 was allowed and predicting no change gives 1.28. The values were 1.0 eV off, and the worst, one each of TiO₂ and ZnO, 2.5 eV. Three changes of channel on silica were 0.95 eV off, against 0.57. Six conduction edges by internal photoemission were from 0.4 eV too low to 1.4 eV too high. These figures are from before hydrogen was tethered to the anions in the melt. The channel's gap, which the barrier for electrons subtracts, is unchecked, as are the density, the permittivity and the bonds.", "properties": {}}, "caveats": ["By our own rule, a cell is partly crystallised if its cations' strongest Bragg peak is over half a perfect crystal's. Glassy ones have 0.15 to 0.4 of it, and some lie between.", "The hybrid's gaps of these glasses can miss those of real films by about 2 eV either way. Silica's is 9.9 eV against a measured 8.9 (Afanas'ev and Stesmans, 2000)."], "quench_ps": 14.1, "partly_crystallised": false, "density_g_cm3": 6.231, "optical_permittivity_zz": 4.339, "gap_ev": {"r2scan": 1.299, "hse06": 2.239, "dielectric_dependent_pbe0": 2.785, "dielectric_dependent_pbe0_with_vibrations": 2.505}, "cations": {"In": {"anions_around": 5.425, "median_bond_angstrom": 2.162}, "Mg": {"anions_around": 5.1, "median_bond_angstrom": 2.06}}, "largest_force_left_ev_angstrom": 0.027, "structure_from_learned_potential": {"lattice_angstrom": [[11.668, 0.0, 0.0], [0.0, 11.668, 0.0], [0.0, 0.0, 11.668]], "sites_fractional": [["In", 0.0421, 0.1696, 0.0491], ["O", 0.0382, 0.5533, 0.6368], ["In", 0.2862, 0.5367, 0.187], ["O", 0.4602, 0.407, 0.7788], ["O", 0.4795, 0.9447, 0.7163], ["O", 0.7905, 0.7457, 0.989], ["O", 0.5606, 0.8049, 0.5072], ["In", 0.8173, 0.9392, 0.0426], ["O", 0.7444, 0.5637, 0.7017], ["In", 0.2205, 0.3917, 0.9813], ["O", 0.1594, 0.2774, 0.706], ["Mg", 0.6873, 0.1363, 0.444], ["O", 0.8974, 0.6002, 0.1857], ["O", 0.2033, 0.4896, 0.8239], ["In", 0.874, 0.6459, 0.5936], ["O", 0.5746, 0.6352, 0.1174], ["O", 0.2122, 0.3922, 0.4317], ["O", 0.9326, 0.9092, 0.9093], ["O", 0.07, 0.772, 0.0376], ["O", 0.0622, 0.9815, 0.4371], ["O", 0.6696, 0.0299, 0.9976], ["O", 0.1134, 0.737, 0.5216], ["O", 0.7737, 0.8723, 0.2084], ["O", 0.4287, 0.4449, 0.2601], ["O", 0.0515, 0.3317, 0.9659], ["In", 0.1697, 0.6736, 0.6874], ["In", 0.841, 0.4614, 0.309], ["O", 0.0222, 0.0104, 0.6664], ["In", 0.962, 0.4619, 0.0616], ["In", 0.4249, 0.1123, 0.6565], ["In", 0.19, 0.2242, 0.5303], ["Mg", 0.1491, 0.0951, 0.751], ["In", 0.3987, 0.3808, 0.4304], ["O", 0.6889, 0.2716, 0.855], ["Mg", 0.3527, 0.8025, 0.2713], ["O", 0.6765, 0.4685, 0.2374], ["In", 0.7452, 0.6969, 0.1561], ["In", 0.3702, 0.8455, 0.8011], ["O", 0.4478, 0.9543, 0.993], ["O", 0.8014, 0.1583, 0.5861], ["O", 0.2563, 0.9766, 0.8496], ["In", 0.3003, 0.3989, 0.6995], ["In", 0.5873, 0.4806, 0.6481], ["O", 0.0348, 0.1535, 0.231], ["In", 0.1405, 0.5576, 0.4744], ["O", 0.0313, 0.8552, 0.2542], ["O", 0.2534, 0.0637, 0.6086], ["O", 0.1788, 0.021, 0.0948], ["In", 0.1181, 0.3031, 0.2961], ["O", 0.6923, 0.1602, 0.1888], ["In", 0.1099, 0.9263, 0.9468], ["O", 0.7945, 0.3947, 0.0284], ["O", 0.3732, 0.4842, 0.0222], ["O", 0.5753, 0.024, 0.3407], ["In", 0.4528, 0.5592, 0.8751], ["In", 0.8352, 0.3359, 0.551], ["In", 0.7794, 0.429, 0.841], ["In", 0.1983, 0.9015, 0.5243], ["In", 0.5627, 0.0275, 0.1443], ["In", 0.0584, 0.6913, 0.1948], ["O", 0.6885, 0.6884, 0.3285], ["O", 0.8388, 0.8113, 0.5199], ["In", 0.9495, 0.0942, 0.5193], ["In", 0.4707, 0.7718, 0.045], ["In", 0.6184, 0.8503, 0.3431], ["O", 0.4155, 0.1333, 0.1639], ["O", 0.3049, 0.7941, 0.6373], ["O", 0.5013, 0.8597, 0.2022], ["O", 0.2839, 0.554, 0.5973], ["O", 0.1308, 0.5495, 0.0664], ["O", 0.8717, 0.503, 0.4764], ["O", 0.7746, 0.2856, 0.3684], ["O", 0.0788, 0.0989, 0.8977], ["O", 0.9358, 0.5347, 0.8904], ["O", 0.5681, 0.803, 0.8879], ["O", 0.5152, 0.145, 0.8034], ["O", 0.718, 0.9832, 0.7488], ["O", 0.8754, 0.1134, 0.0742], ["Mg", 0.6734, 0.1818, 0.7039], ["In", 0.4028, 0.0922, 0.3422], ["O", 0.2925, 0.9338, 0.3584], ["Mg", 0.5732, 0.9846, 0.8644], ["In", 0.3232, 0.0787, 0.9998], ["In", 0.5441, 0.5827, 0.3079], ["O", 0.2349, 0.3502, 0.1643], ["O", 0.0192, 0.2544, 0.4742], ["Mg", 0.3999, 0.3095, 0.1211], ["Mg", 0.5085, 0.2841, 0.8922], ["O", 0.6643, 0.3321, 0.6139], ["O", 0.1518, 0.5878, 0.3021], ["O", 0.6331, 0.535, 0.9052], ["O", 0.9687, 0.3743, 0.2224], ["O", 0.5022, 0.2438, 0.3774], ["O", 0.8333, 0.046, 0.3812], ["O", 0.5805, 0.0929, 0.5683], ["O", 0.1231, 0.7501, 0.8351], ["O", 0.5626, 0.3194, 0.0661], ["In", 0.6224, 0.9242, 0.613], ["In", 0.1402, 0.0103, 0.2743], ["O", 0.3049, 0.715, 0.1349], ["O", 0.8917, 0.3524, 0.7228], ["Mg", 0.2053, 0.6782, 0.9816], ["O", 0.5113, 0.512, 0.4862], ["In", 0.7313, 0.2155, 0.0178], ["O", 0.365, 0.2782, 0.58], ["In", 0.8851, 0.9301, 0.7358], ["In", 0.9529, 0.7147, 0.9046], ["In", 0.0427, 0.4158, 0.7744], ["In", 0.6899, 0.6936, 0.827], ["O", 0.4036, 0.6814, 0.3694], ["O", 0.8569, 0.7513, 0.7497], ["O", 0.354, 0.7058, 0.9068], ["O", 0.3415, 0.2515, 0.96], ["O", 0.5088, 0.6341, 0.7091], ["In", 0.9019, 0.8801, 0.3693], ["Mg", 0.6364, 0.4745, 0.0648], ["O", 0.238, 0.1645, 0.3625], ["In", 0.4279, 0.6796, 0.5489], ["In", 0.6173, 0.3027, 0.2579], ["Mg", 0.8577, 0.1608, 0.2539]]}, "structure_after_r2scan": {"lattice_angstrom": [[11.632, 0.058, 0.273], [0.058, 11.599, 0.199], [0.273, 0.199, 11.773]], "sites_fractional": [["In", 0.0384, 0.1695, 0.0455], ["O", 0.0432, 0.5299, 0.6508], ["In", 0.2802, 0.5386, 0.1834], ["O", 0.4692, 0.4019, 0.7719], ["O", 0.4852, 0.9388, 0.7077], ["O", 0.7981, 0.7476, 0.9905], ["O", 0.568, 0.7955, 0.528], ["In", 0.8102, 0.9448, 0.025], ["O", 0.7561, 0.5621, 0.6987], ["In", 0.2345, 0.3919, 0.9869], ["O", 0.1687, 0.2758, 0.7046], ["Mg", 0.7178, 0.1692, 0.4752], ["O", 0.8915, 0.6034, 0.1876], ["O", 0.216, 0.484, 0.8228], ["In", 0.8962, 0.6562, 0.5999], ["O", 0.5822, 0.6397, 0.1216], ["O", 0.2055, 0.3926, 0.4259], ["O", 0.9335, 0.912, 0.8974], ["O", 0.0736, 0.7812, 0.038], ["O", 0.0463, 0.9623, 0.4311], ["O", 0.6561, 0.0358, 0.995], ["O", 0.0776, 0.7256, 0.544], ["O", 0.7509, 0.8947, 0.1936], ["O", 0.421, 0.4794, 0.2672], ["O", 0.064, 0.3371, 0.9747], ["In", 0.1707, 0.6547, 0.6927], ["In", 0.8402, 0.462, 0.318], ["O", 0.0415, 0.9983, 0.6561], ["In", 0.9607, 0.4652, 0.0661], ["In", 0.4338, 0.1072, 0.6481], ["In", 0.1972, 0.2282, 0.5296], ["Mg", 0.1514, 0.098, 0.7463], ["In", 0.3915, 0.394, 0.4238], ["O", 0.6847, 0.2743, 0.8577], ["Mg", 0.3384, 0.7976, 0.2634], ["O", 0.6783, 0.4699, 0.2441], ["In", 0.744, 0.7126, 0.1589], ["In", 0.3594, 0.8521, 0.7949], ["O", 0.4295, 0.9324, 0.9601], ["O", 0.8265, 0.1608, 0.6046], ["O", 0.2482, 0.9872, 0.8395], ["In", 0.3121, 0.3961, 0.6945], ["In", 0.6015, 0.4794, 0.6391], ["O", 0.0241, 0.1523, 0.2289], ["In", 0.1187, 0.5489, 0.4749], ["O", 0.9959, 0.8535, 0.2496], ["O", 0.2621, 0.064, 0.5974], ["O", 0.1695, 0.0251, 0.0881], ["In", 0.1151, 0.2969, 0.2946], ["O", 0.6891, 0.1546, 0.1958], ["In", 0.104, 0.9366, 0.9421], ["O", 0.7962, 0.3904, 0.0331], ["O", 0.3774, 0.4915, 0.0185], ["O", 0.5409, 0.0136, 0.3496], ["In", 0.4576, 0.5567, 0.8663], ["In", 0.8732, 0.3435, 0.5757], ["In", 0.7831, 0.4299, 0.8492], ["In", 0.1754, 0.8996, 0.5353], ["In", 0.5778, 0.0167, 0.1628], ["In", 0.0508, 0.6929, 0.1953], ["O", 0.6916, 0.7042, 0.3326], ["O", 0.8244, 0.8329, 0.54], ["In", 0.9577, 0.0895, 0.5113], ["In", 0.4727, 0.7677, 0.0368], ["In", 0.5678, 0.8377, 0.3575], ["O", 0.4132, 0.1074, 0.1529], ["O", 0.2913, 0.7922, 0.6324], ["O", 0.492, 0.8573, 0.191], ["O", 0.284, 0.5496, 0.5848], ["O", 0.1294, 0.5548, 0.0719], ["O", 0.9085, 0.5093, 0.4735], ["O", 0.7749, 0.2878, 0.3614], ["O", 0.0646, 0.1087, 0.8885], ["O", 0.9397, 0.5356, 0.8962], ["O", 0.5854, 0.7998, 0.8874], ["O", 0.5156, 0.1424, 0.796], ["O", 0.7231, 0.9841, 0.7498], ["O", 0.87, 0.1135, 0.0687], ["Mg", 0.682, 0.1776, 0.7137], ["In", 0.3776, 0.0826, 0.3318], ["O", 0.2683, 0.9241, 0.3482], ["Mg", 0.5722, 0.9769, 0.8591], ["In", 0.3291, 0.0707, 0.9971], ["In", 0.5511, 0.5886, 0.3085], ["O", 0.243, 0.3502, 0.1691], ["O", 0.0206, 0.2576, 0.4818], ["Mg", 0.4039, 0.2843, 0.1389], ["Mg", 0.5079, 0.2784, 0.8874], ["O", 0.6905, 0.3329, 0.6022], ["O", 0.1592, 0.614, 0.3103], ["O", 0.6366, 0.5347, 0.9078], ["O", 0.9767, 0.386, 0.2287], ["O", 0.4558, 0.2556, 0.3255], ["O", 0.8255, 0.0541, 0.3907], ["O", 0.5993, 0.0973, 0.5691], ["O", 0.1314, 0.743, 0.835], ["O", 0.5639, 0.3205, 0.0794], ["In", 0.6421, 0.9224, 0.6086], ["In", 0.1197, 0.9972, 0.267], ["O", 0.3047, 0.7159, 0.1277], ["O", 0.9022, 0.3406, 0.7476], ["Mg", 0.2115, 0.6841, 0.9825], ["O", 0.5165, 0.5105, 0.4831], ["In", 0.7224, 0.2163, 0.0215], ["O", 0.3741, 0.2795, 0.5696], ["In", 0.8902, 0.9295, 0.7254], ["In", 0.9626, 0.7165, 0.9092], ["In", 0.0537, 0.4045, 0.7927], ["In", 0.7066, 0.691, 0.8302], ["O", 0.4259, 0.7122, 0.3754], ["O", 0.8725, 0.7483, 0.7532], ["O", 0.3601, 0.7056, 0.8979], ["O", 0.3493, 0.2478, 0.9671], ["O", 0.5101, 0.6248, 0.7026], ["In", 0.8651, 0.881, 0.3688], ["Mg", 0.6347, 0.4786, 0.0711], ["O", 0.217, 0.1572, 0.3633], ["In", 0.4269, 0.6791, 0.5545], ["In", 0.619, 0.3005, 0.2638], ["Mg", 0.849, 0.1533, 0.25]]}, "run_times": ["r²SCAN and HSE06 on the channel in our DFT code, 2 runs (3 to 12 atoms): 24 to 45 s each on 16 vCPUs (AMD EPYC, Intel Xeon).", "melt, quench and vibrations of the glass with PET-MAD, 6 runs (120 atoms): 2,416 to 3,695 s each on 4 vCPUs (AMD EPYC).", "r²SCAN relaxation of the glass in our DFT code, 6 runs (120 atoms): 203 to 522 s each on 16 vCPUs (AMD EPYC).", "levels of the glass in our DFT code, once with HSE06 and twice with dielectric-dependent PBE0, 6 runs (120 atoms): 329 to 524 s each on 16 vCPUs (AMD EPYC).", "melt and quench of the film with PET-MAD, 16 runs (156 atoms): 2,394 to 3,899 s each on 4 vCPUs (AMD EPYC).", "relaxation of the sheet on the film with PET-MAD and D3, 16 runs (192 atoms): 492 to 819 s each on 4 vCPUs (AMD EPYC).", "r²SCAN+rVV10 relaxation of the stack in our DFT code, 16 runs (192 atoms): 117 to 301 s each on 16 vCPUs (AMD EPYC, Intel Xeon)."]}